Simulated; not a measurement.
{"formula": "ZnPd2AuO6", "space_group": "Cmmm", "property": "magnetic moments under pressure", "method": {"name": "r²SCAN, from cells of slightly less and more volume with the shape and atoms relaxed, at 0 K", "program": "dft", "known_error": "In our tests of r²SCAN on three strongly magnetic metals, the net moment's fall with pressure was within 12% of the measured one in two of them, but three times too small in YFe₂, and in 29 crystals whose d ln m/d ln V was 1 or more, another meta-GGA found no magnetic order in half, and typically differed by a factor of two in the rest."}, "notes": ["The values leave out spin–orbit coupling.", "The remaining notes are on the crystal's structure and ground state.", "Without a U, r²SCAN can turn an insulating oxide or halide with moments into a metal.", "r²SCAN can give a metal moments that are too large, or that the real one lacks, and can choose the wrong order."], "caution": "Some of these results are doubtful; see the notes after them.", "structure": {"cell": {"a": 7.051, "b": 9.952, "c": 3.253}, "sites": [["Zn", "2a", 0, 0, 0], ["Pd", "4f", 0.25, 0.25, 0.5], ["Au", "2b", 0.5, 0, 0], ["O", "4j", 0, 0.1481, 0.5], ["O", "8p", 0.2091, 0.3706, 0]], "relaxed_in": "r²SCAN", "starting_structure": "a calculated one, made by putting other elements into a structure from the Materials Project or the Crystallography Open Database and relaxing it with the learned potential PET-OMat"}, "values": {"log_moment_slope_with_log_volume": 0.19, "hydrostatic_bulk_modulus_GPa": 193}, "ground_state": {"method": "r²SCAN", "program": "dft", "energy_above_hull_meV_per_atom": 34, "magnetic_order": "antiferromagnetic"}, "notes_on_the_results": {"notes": ["With 2% less and more volume (steps of 0.02 in ln V), and the shape and atoms relaxed, in the same magnetic order, the pressure changes by +4.03 and −3.67 GPa, which is a bulk modulus of 193 GPa. Each 1% of volume changes a by 0.34%, b by 0.29% and c by 0.37%.", "The integral of the spin density's size, which is 0.08 μB per atom, changes by −0.40% when squeezed and by +0.38% when stretched, so d ln m/d ln V is 0.19.", "Its elastic constants didn't settle whether the structure is mechanically stable, and these results are for it with its symmetry kept."]}, "run_times": {"this_property": ["r²SCAN relaxation in a fixed cell, 8 runs (20 atoms, 384 k-points, spin-polarised): from 24 s (1 step) to 1.9 min (3 steps) on 16 vCPUs, summing to 8.0 min."]}}